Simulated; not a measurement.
{"material": "amorphous SiO₂/largely crystalline HfO₂ with an oxide layer of 75% Sm and 25% Ga", "family": "dipole layers between amorphous silica and largely crystalline hafnia", "design": {"dopant": "Sm", "codopant": "Ga", "share": 25}, "added_cations_1e14_per_cm2": {"Ga": 1.81, "Sm": 5.44}, "method": "Learned potentials made this structure. NEP89 quenched the two films, and PET-MAD relaxed them, and then, with every mass set to 25 u, melted the middle of the stack at 5000 K, held it at 3200 K for 4.5 ps, cooled it to 1400 K in 9 ps and then to 100 K, and relaxed it. r²SCAN in our DFT code at 500 eV (PAW, Γ point, dipole correction) then relaxed it for up to 12 steps, towards 0.12 eV/Å. Atoms tagged 0 stayed where the potentials put them, and those tagged 2 moved as one body. The undoped stacks' and crystalline oxides' values were calculated beforehand in our DFT code, with the same PAW files. A threshold shift is the vacuum step of a blank, which is the same stack with a layer of HfO₂, less this stack's. The learned potential is poor for open 4f shells, so it melted Y in place of Sm, and only the DFT relaxation tells the two apart. There Sm is trivalent, with its 4f electrons held in the core, so their levels are left out of the gap.", "check_against_measurements": "This method missed its check: for six elements, differences between mean shifts were 0.32 V off, where 0.25 was allowed and predicting no change gives 0.44. That supports a large change's direction, and not its size. The other quantities are unchecked. No measured shift was compared for Ga. No measured shift was compared for Sm.", "limits": "There is no silicon channel, gate metal or fixed charge, and the layer was put at the interface by hand. The potentials have no explicit long-range electrostatics. PET-MAD's energies favour large dipoles more than r²SCAN's do, so it probably exaggerates differences between layers. The slab's free faces can set its gap. The melt's height is fixed by an assumed volume for each oxide, which the added thickness mostly repeats.", "note": "This is one small glass. Its step scatters from glass to glass by 0.6 to 1.2 V, depending on the layer, so only the mean of many is a prediction. A state's shares are as our DFT code divides it among the atoms, and another division would give other shares.", "caution": "Some of these results are doubtful; see the notes after them.", "zero_of_the_shifts": "The blank only adds HfO₂ to HfO₂, which should shift nothing, yet its vacuum step lies 0.26 ± 0.05 V from that of the stack with no layer, for an unknown cause. So the zero of these shifts is unsure by about that much, and those from the blank were mostly more negative than the measured ones.", "threshold_shift_of_all_cells_V": {"mean": -0.354, "standard_error": 0.072, "cells": 126, "mean_from_the_stack_with_no_layer": -0.102}, "r2SCAN": {"vacuum_step_hafnia_less_silica_eV": -0.297, "slab_gap_eV": 4.0, "highest_filled_state_shares": {"O": 0.94, "Si": 0.0, "Hf": 0.03, "Sm": 0.02, "Ga": 0.0}, "lowest_empty_state_shares": {"O": 0.61, "Si": 0.16, "Hf": 0.12, "Sm": 0.07, "Ga": 0.03}, "threshold_shift_V": -1.321, "largest_force_left_eV_per_angstrom": 0.096, "dopants": {"Ga": {"effective_coordination_number": 4.24, "oxygen_bond_angstrom": 1.885, "share_of_its_oxygens_on_Si": 0.44, "share_of_its_oxygens_on_Hf": 0.56}, "Sm": {"effective_coordination_number": 5.45, "oxygen_bond_angstrom": 2.328, "share_of_its_oxygens_on_Si": 0.48, "share_of_its_oxygens_on_Hf": 0.55}}, "Si_O_Si_bridges": 40, "oxygens_on_one_Si": 15, "O_O_bonds": 0}, "structure_from_the_learned_potentials": {"cell_angstrom": [10.5, 10.5, 29.0], "elements": "O O O O O O Si Si O Si Si O Si Si O O O Si O O O O O Si O Si O O O O O O Si O O Si Si Si O Si O O O O Si O O O Si O O Si Si Si O Si O O O Si O Si O O O Si O O O Si O O O Hf O Hf O O Hf O O O O O Hf Hf O O O O O O Hf O Hf O O O O Hf O O O O O O Hf Hf Hf Hf O O Hf O O O Hf Hf O O O Hf O O O Hf Hf Hf O Hf O O O Hf Hf O O Hf O O O O O Hf Sm O O O Sm Sm O O Ga Ga O O Sm O O O O Sm O Sm", "tags": "01001011010111000000111110000110010111011001010100001110001000111111111121122112221212221211211211112221111212112222212221212222212112111211211111111111111111111111", "positions_angstrom": [[6.141, 8.973, 7.32], [9.114, 1.565, 13.238], [9.391, 1.949, 9.08], [10.166, 5.298, 6.274], [1.014, 7.674, 9.783], [6.963, 2.756, 8.432], [8.371, 3.236, 9.223], [2.039, 9.05, 12.562], [1.742, 6.793, 5.502], [4.048, 10.11, 10.562], [8.683, 5.002, 6.88], [9.116, 0.392, 11.114], [9.006, 2.161, 14.796], [4.527, 1.851, 14.42], [5.403, 3.307, 6.474], [3.148, 7.397, 7.678], [1.824, 9.548, 8.003], [3.17, 6.574, 6.274], [3.683, 3.306, 8.452], [4.172, 9.455, 9.069], [4.321, 1.427, 10.365], [10.434, 1.922, 15.569], [9.474, 6.45, 10.885], [3.05, 2.601, 9.768], [5.117, 9.716, 11.636], [0.199, 6.823, 6.024], [8.494, 9.266, 6.596], [4.538, 7.1, 5.546], [6.724, 8.22, 5.024], [5.587, 3.73, 10.693], [1.486, 10.314, 13.42], [7.877, 6.436, 6.658], [0.592, 8.653, 8.59], [1.742, 1.733, 9.857], [10.077, 9.801, 9.073], [9.041, 0.414, 9.482], [0.501, 6.924, 11.113], [8.703, 5.326, 14.458], [7.638, 0.006, 8.834], [8.313, 5.377, 11.263], [5.196, 0.409, 14.779], [3.407, 5.007, 6.526], [8.854, 4.558, 8.453], [1.355, 5.614, 11.431], [5.357, 8.448, 5.963], [8.753, 3.741, 14.74], [4.016, 9.436, 6.305], [6.867, 1.598, 11.611], [8.147, 7.855, 5.814], [7.968, 3.675, 6.194], [6.979, 1.038, 6.487], [7.304, 10.127, 7.308], [5.42, 2.291, 11.421], [5.515, 5.302, 10.071], [7.527, 9.886, 13.064], [4.506, 4.257, 7.441], [0.11, 7.644, 7.426], [5.345, 5.358, 8.354], [8.245, 5.427, 12.878], [3.329, 9.028, 7.753], [9.567, 7.525, 5.046], [6.842, 2.643, 6.822], [8.48, 3.797, 10.761], [3.312, 8.181, 13.053], [2.509, 9.914, 11.172], [8.022, 0.683, 12.346], [4.438, 6.199, 10.855], [4.642, 2.224, 12.83], [6.985, 5.885, 10.476], [2.098, 4.336, 12.12], [0.773, 8.064, 12.254], [3.022, 3.724, 10.913], [10.249, 3.589, 23.974], [1.63, 0.607, 19.339], [2.888, 2.437, 19.736], [10.247, 10.279, 22.448], [4.998, 9.161, 22.161], [6.944, 5.166, 20.216], [0.624, 6.992, 16.362], [4.997, 6.439, 21.962], [4.998, 3.909, 22.152], [6.746, 3.59, 23.971], [5.172, 0.335, 18.356], [8.497, 9.164, 22.155], [4.876, 1.709, 19.821], [6.747, 5.028, 22.442], [10.25, 6.395, 23.913], [10.245, 1.146, 23.925], [7.911, 7.963, 18.986], [1.497, 9.159, 22.156], [6.815, 2.444, 19.985], [10.166, 7.696, 20.084], [1.497, 7.687, 23.545], [3.493, 10.456, 20.28], [5.335, 5.17, 15.344], [8.498, 3.914, 22.159], [3.588, 7.778, 19.874], [2.864, 5.197, 20.156], [1.636, 6.441, 18.1], [5.076, 9.168, 19.609], [5.005, 1.188, 21.964], [8.498, 6.442, 21.959], [3.244, 8.835, 23.976], [5.506, 7.878, 18.11], [1.37, 9.098, 18.972], [6.557, 10.282, 20.432], [7.321, 7.205, 17.135], [1.498, 2.44, 23.55], [8.688, 6.329, 19.876], [4.997, 7.688, 23.548], [5.04, 3.276, 18.356], [1.18, 3.57, 17.673], [10.25, 5.026, 22.442], [3.248, 6.393, 23.917], [1.502, 6.436, 21.959], [10.246, 8.837, 23.972], [3.247, 10.274, 22.447], [9.696, 9.184, 18.693], [6.747, 6.396, 23.916], [6.748, 8.838, 23.974], [8.499, 1.194, 21.964], [1.372, 3.852, 19.676], [1.499, 3.907, 22.155], [8.598, 2.754, 18.158], [3.249, 3.587, 23.972], [3.248, 5.025, 22.442], [8.497, 7.692, 23.544], [4.999, 2.442, 23.546], [3.25, 1.145, 23.917], [8.568, 1.368, 19.805], [1.494, 1.187, 21.967], [10.338, 5.063, 20.313], [6.024, 5.488, 17.292], [6.748, 10.28, 22.449], [7.011, 4.015, 18.572], [0.146, 0.426, 17.711], [8.428, 5.51, 18.065], [8.498, 2.441, 23.551], [2.57, 0.966, 17.575], [10.048, 10.409, 20.334], [6.752, 1.147, 23.924], [0.126, 2.207, 19.678], [5.203, 3.152, 15.212], [1.652, 7.283, 19.941], [5.705, 8.972, 13.697], [3.024, 1.834, 15.026], [1.1, 3.187, 12.597], [1.562, 8.498, 15.736], [0.781, 1.287, 11.824], [6.643, 0.128, 16.665], [3.08, 4.975, 13.243], [10.097, 6.018, 14.903], [10.27, 2.297, 17.451], [3.954, 6.456, 12.609], [9.52, 7.934, 17.006], [7.83, 1.441, 15.56], [3.258, 2.961, 16.957], [7.448, 5.904, 15.335], [8.172, 0.051, 18.362], [3.652, 5.219, 16.382], [5.258, 6.607, 13.916], [4.114, 6.102, 18.414], [6.768, 8.645, 15.814], [1.528, 0.171, 15.78]]}, "structure_after_r2SCAN": {"cell_angstrom": [10.5, 10.5, 29.0], "elements": "O O O O O O Si Si O Si Si O Si Si O O O Si O O O O O Si O Si O O O O O O Si O O Si Si Si O Si O O O O Si O O O Si O O Si Si Si O Si O O O Si O Si O O O Si O O O Si O O O Hf O Hf O O Hf O O O O O Hf Hf O O O O O O Hf O Hf O O O O Hf O O O O O O Hf Hf Hf Hf O O Hf O O O Hf Hf O O O Hf O O O Hf Hf Hf O Hf O O O Hf Hf O O Hf O O O O O Hf Sm O O O Sm Sm O O Ga Ga O O Sm O O O O Sm O Sm", "tags": "01001011010111000000111110000110010111011001010100001110001000111111111121122112221212221211211211112221111212112222212221212222212112111211211111111111111111111111", "positions_angstrom": [[6.141, 8.973, 7.32], [9.02, 1.694, 13.105], [9.391, 1.949, 9.08], [10.166, 5.298, 6.274], [1.062, 7.665, 9.747], [6.963, 2.756, 8.432], [8.365, 3.235, 9.222], [1.936, 9.085, 12.467], [1.742, 6.793, 5.502], [3.991, 10.167, 10.52], [8.683, 5.002, 6.88], [9.061, 0.382, 11.084], [8.836, 2.279, 14.654], [4.348, 1.914, 14.321], [5.403, 3.307, 6.474], [3.148, 7.397, 7.678], [1.824, 9.548, 8.003], [3.17, 6.574, 6.274], [3.683, 3.306, 8.452], [4.172, 9.455, 9.069], [4.253, 1.463, 10.305], [10.233, 2.047, 15.455], [9.508, 6.399, 10.752], [2.989, 2.611, 9.726], [5.086, 9.821, 11.565], [0.199, 6.823, 6.024], [8.494, 9.266, 6.596], [4.538, 7.1, 5.546], [6.724, 8.22, 5.024], [5.539, 3.766, 10.65], [1.401, 10.336, 13.335], [7.877, 6.436, 6.658], [0.592, 8.653, 8.59], [1.682, 1.75, 9.733], [10.077, 9.801, 9.073], [9.038, 0.411, 9.472], [0.487, 6.948, 11.069], [8.571, 5.431, 14.358], [7.638, 0.006, 8.834], [8.296, 5.41, 11.183], [4.979, 0.463, 14.658], [3.407, 5.007, 6.526], [8.854, 4.558, 8.453], [1.435, 5.729, 11.465], [5.357, 8.448, 5.963], [8.529, 3.844, 14.602], [4.016, 9.436, 6.305], [6.809, 1.626, 11.51], [8.147, 7.855, 5.814], [7.968, 3.675, 6.194], [6.979, 1.038, 6.487], [7.304, 10.127, 7.308], [5.365, 2.322, 11.355], [5.5, 5.331, 10.041], [7.52, 9.93, 13.011], [4.506, 4.257, 7.441], [0.11, 7.644, 7.426], [5.345, 5.358, 8.354], [8.18, 5.571, 12.771], [3.329, 9.028, 7.753], [9.567, 7.525, 5.046], [6.842, 2.643, 6.822], [8.451, 3.807, 10.75], [3.187, 8.181, 12.92], [2.453, 9.96, 11.099], [7.955, 0.731, 12.282], [4.41, 6.235, 10.777], [4.566, 2.288, 12.742], [6.98, 5.912, 10.387], [2.068, 4.376, 12.123], [0.632, 8.147, 12.161], [2.922, 3.703, 10.895], [9.934, 3.723, 23.821], [1.323, 0.763, 19.26], [2.555, 2.618, 19.601], [9.933, 10.413, 22.296], [4.683, 9.295, 22.008], [6.616, 5.342, 20.045], [0.457, 7.013, 16.282], [4.682, 6.573, 21.809], [4.684, 4.043, 21.999], [6.431, 3.724, 23.818], [4.852, 0.585, 18.239], [8.183, 9.298, 22.003], [4.542, 1.927, 19.715], [6.433, 5.162, 22.289], [9.935, 6.529, 23.761], [9.931, 1.28, 23.772], [7.692, 8.077, 18.811], [1.182, 9.293, 22.004], [6.518, 2.58, 19.831], [9.912, 7.821, 19.958], [1.182, 7.821, 23.392], [3.182, 10.637, 20.142], [5.15, 5.239, 15.21], [8.184, 4.048, 22.007], [3.329, 7.956, 19.754], [2.563, 5.339, 20.083], [1.396, 6.483, 18.048], [4.774, 9.366, 19.439], [4.691, 1.322, 21.812], [8.183, 6.575, 21.806], [2.93, 8.969, 23.823], [5.295, 8.085, 17.956], [1.11, 9.236, 18.819], [6.277, 10.398, 20.275], [7.146, 7.307, 16.983], [1.183, 2.574, 23.397], [8.417, 6.469, 19.749], [4.682, 7.822, 23.395], [4.709, 3.56, 18.297], [0.83, 3.752, 17.509], [9.935, 5.16, 22.289], [2.934, 6.526, 23.765], [1.187, 6.57, 21.807], [9.931, 8.97, 23.82], [2.933, 10.407, 22.294], [9.458, 9.294, 18.555], [6.432, 6.53, 23.764], [6.433, 8.971, 23.821], [8.184, 1.328, 21.812], [1.058, 4.039, 19.52], [1.185, 4.041, 22.003], [8.265, 2.824, 17.972], [2.934, 3.72, 23.82], [2.934, 5.159, 22.29], [8.182, 7.825, 23.391], [4.684, 2.576, 23.394], [2.936, 1.278, 23.764], [8.27, 1.486, 19.669], [1.179, 1.321, 21.814], [10.013, 5.18, 20.183], [5.85, 5.608, 17.107], [6.433, 10.413, 22.296], [6.745, 4.149, 18.44], [-0.15, 0.553, 17.594], [8.211, 5.594, 17.959], [8.183, 2.575, 23.398], [2.282, 1.109, 17.499], [9.781, 10.552, 20.191], [6.437, 1.281, 23.772], [-0.184, 2.37, 19.516], [4.995, 3.206, 15.155], [1.404, 7.436, 19.833], [5.637, 8.974, 13.613], [2.818, 1.89, 14.84], [0.976, 3.336, 12.611], [1.466, 8.45, 15.634], [0.703, 1.384, 11.782], [6.41, 0.272, 16.575], [3.132, 4.945, 13.202], [9.994, 6.043, 14.796], [9.982, 2.42, 17.33], [3.859, 6.486, 12.502], [9.367, 8.013, 16.873], [7.624, 1.529, 15.316], [2.942, 3.134, 16.776], [7.328, 6.046, 15.199], [7.926, 0.141, 18.265], [3.462, 5.419, 16.183], [5.181, 6.635, 13.773], [3.945, 6.19, 18.36], [6.662, 8.752, 15.699], [1.302, 0.172, 15.72]]}, "notes_on_the_results": {"known_limit": "Where our DFT code holds a lanthanide's 4f shell in the core, it uses pslibrary's PAW files with an added f projector. That projector was set by agreement with VASP, so a repeat in VASP isn't wholly independent. "}, "run_times": ["melt and quench of 2 cells with the learned potential PET-MAD, 64 runs (164 atoms): 3,313 to 5,301 s each on 4 vCPUs (AMD EPYC, Intel Xeon).", "r²SCAN relaxation in our DFT code, 128 runs (164 atoms): 157 to 1,051 s each on 16 vCPUs (AMD EPYC, Intel Xeon).", "HSE06 single point in our DFT code, 4 runs (164 atoms): 526 to 1,251 s each on 16 vCPUs (AMD EPYC, Intel Xeon)."]}